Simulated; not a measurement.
{"formula": "LuBiO3", "space_group": "R-3", "property": "spin–orbit splittings at the band edges", "method": {"name": "r²SCAN with spin–orbit coupling", "program": "dft", "known_error": "In our tests on 11 semiconductors with no atom heavier than tellurium, r²SCAN's split-off energies were typically 5% under the measured ones (in Carrier and Wei, arXiv:cond-mat/0403409), while its gaps are usually too narrow, and its spin splittings have had only one test against measurement (Sakano et al., arXiv:1205.3005)."}, "notes": ["The bands, and so the gap, were made self-consistent with spin–orbit coupling, with no atom moved.", "The crystal has an inversion, which with time reversal keeps every level twofold, so no band's spins are split.", "r²SCAN puts lutetium's filled 4f level too high, so it may form the valence top here or mix into it, where a real crystal's doesn't.", "Coordinates of k are in the reciprocal axes of the conventional cell.", "The remaining notes are on the crystal's structure and ground state.", "With spin–orbit coupling a gap in r²SCAN is usually too narrow, so it needn't be nearer the real one than the gap without."], "caution": "The crystal's structure or ground state is in some doubt; see the notes after the results.", "structure": {"cell": {"a": 5.924, "c": 14.685}, "sites": [["Lu", "6c", 0, 0, 0.1412], ["Bi", "6c", 0, 0, 0.359], ["O", "18f", 0.0459, 0.2942, 0.7478]], "relaxed_in": "r²SCAN", "starting_structure": "a calculated one from the Materials Project"}, "values": {"r²SCAN_gap_without_the_coupling_eV": 2.99, "r²SCAN_gap_with_the_coupling_eV": 2.74, "valence_top_at": "zone-boundary point k = (0, 0, 1.5)", "conduction_bottom_at": "zone-boundary point k = (0, 0, 1.5)", "valence_spin_splitting_meV": 0, "valence_spin_splitting_coefficient_α_eV_Å": 0, "conduction_spin_splitting_meV": 0, "conduction_spin_splitting_coefficient_α_eV_Å": 0}, "ground_state": {"method": "r²SCAN", "program": "dft", "energy_above_hull_meV_per_atom": 69, "magnetic_order": "none"}, "notes_on_the_results": {"notes": ["Without the coupling, neither edge is a threefold level that lies clear of the other bands, so no split-off energy is given.", "The remaining notes are on the crystal's structure and ground state.", "Another structure of this formula, one built by analogy in space group C2/c, lies 38 meV per atom below the crystal.", "Without spin–orbit coupling, a wide gap in r²SCAN of an oxide of Bi is typically within about 10% of the measured edge of absorption."]}, "run_times": {"this_property": ["r²SCAN+SOC single point with band energies (10 atoms, 4×4×4 k-mesh, with a search for the band edges over many further k-points): 6 s on 16 vCPUs (AMD EPYC)."]}}